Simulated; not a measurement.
{"formula": "ScW4Mo5", "space_group": "P4/mmm", "property": "optical response and colour of a metal", "method": {"name": "r²SCAN", "program": "dft", "known_error": "In our tests on 21 metals, its reflectance near 633 nm missed the measured one by 4 percentage points in the median, but by 19 to 28 in copper, TiN and AuAl₂, and in an earlier test by 38 in VN."}, "notes": ["The spectrum is that of independent particles, without local fields or spin–orbit coupling. The free electrons' damping isn't calculated, but taken as 0.1 eV. The transitions between bands are smeared by 0.1 eV, and their lifetimes, which would smooth peaks and dips, are left out.", "A reflectance is a flat surface's at normal incidence, and the colour is that of its mirror reflection in daylight. They and ε are means over polarisations. The film is free-standing and has that mean ε, and the sunlight is AM1.5G. The sphere is far smaller than the wavelength, and a value for a range is a mean over photon energy.", "The lowest plasmon is taken as the first energy at which ε₁ rises through zero with an ε₂ under 2, or under 5 if that zero is sharp. The strongest peak of energy loss can lie far higher. Over 8 eV ε₁ often grazes zero, so the plasmon can be many eV wide, and another zero could have counted. Its energy hasn't been tested against measurement."], "values": {"unscreened_plasma_energy_of_free_electrons_eV": 4.48, "least_unscreened_plasma_energy_over_polarisations_eV": 2.47, "polarisation_of_plasmon_and_onset": "across c", "lowest_plasmon_eV": 15.46, "interband_onset_eV": null, "reflectance_percent": {"450 nm": 53, "550 nm": 61, "633 nm": 65, "650 nm": 64}, "permittivity_at_633_nm": {"ε1": -6.1, "ε2": 34}, "interband_ε2": {"0.5 eV": 190, "0.75 eV": 93, "1 eV": 51, "1.25 eV": 43, "1.5 eV": 37, "2 eV": 32, "3 eV": 21, "5 eV": 19}, "plasmonic_quality_−ε1/ε2_at_633_nm": 0.18, "colour_CIELAB": {"L*": 82, "a*": 1, "b*": 7, "C*": 7}, "sunlight_absorbed_by_an_opaque_piece_percent": 34, "daylight_through_a_10_nm_film_percent": 17, "width_of_hyperbolic_range_eV": 0.0, "absorption_of_a_small_sphere_in_water_um2_per_um3": {"400 to 700 nm": 11, "700 to 1350 nm": 3.4}, "mean_interband_ε2_from_800_to_2500_nm": 75}, "structure": {"cell": {"a": 3.17, "c": 16.129}, "sites": [["Sc", "1a", 0, 0, 0], ["W", "2g", 0, 0, 0.2048], ["W", "2g", 0, 0, 0.4019], ["Mo", "1d", 0.5, 0.5, 0.5], ["Mo", "2h", 0.5, 0.5, 0.1142], ["Mo", "2h", 0.5, 0.5, 0.3058]], "relaxed_in": "r²SCAN", "starting_structure": "a calculated one from the Alexandria database"}, "ground_state": {"method": "r²SCAN", "program": "dft", "energy_above_hull_meV_per_atom": 42, "magnetic_order": "none"}, "notes_on_the_results": {"notes": ["The free electrons' plasma energy is 4.48 eV (5.2 across c and 2.5 along c). The plasmon is given for light polarised across c, where the crystal conducts best. That polarisation's ε₁ first rises through zero at 2.67 eV, but with an ε₂ of 20 that is too damped to count as a plasmon. The lowest zero that is sharp, or has little loss, is the plasmon at 15.46 eV.", "Up to 8 eV, the mean ε₂ of the transitions between bands has a local peak of 194 at 0.5 eV. For light polarised across c, the ε₂ of the transitions between bands is already over 1 at 0.3 eV, the lowest energy that is looked at, so no onset is given. A clear window, in which it stays under 1 just above the plasmon, is looked for only where the plasmon lies under 5 eV.", "The absorption of a small sphere of it in water has no strong, clear peak between 0.5 and 5 eV, but rises to 28 μm² per μm³ by 5 eV. The sphere's plasmon needs ε₁ near −3.5 and a small ε₂.", "From 3.77 eV to 4.40 eV, ε₁ is negative for one polarisation and positive for another, and that is the widest of several such stretches. But to count as hyperbolic it has to be larger in size than ε₂ in both, and no such range is 0.05 eV wide. Within that stretch it comes nearest at 4.00 eV, where ε is −1.2 + 20i across c and 0.68 + 20i along c."]}, "run_times": {"this_property": ["r²SCAN single point with independent-particle optics (10 atoms, 392 k-points, 169 bands, k·p interpolation between the k-points): 2.3 min on 4 vCPUs (AMD EPYC)."]}}